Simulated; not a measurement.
{"material": "amorphous SiO₂/largely crystalline HfO₂ with an oxide layer of 75% Ti and 25% Tc", "family": "dipole layers between amorphous silica and largely crystalline hafnia", "design": {"dopant": "Tc", "codopant": "Ti", "share": 75}, "added_cations_1e14_per_cm2": {"Tc": 1.81, "Ti": 5.44}, "method": "Learned potentials made this structure. NEP89 quenched the two films, and PET-MAD relaxed them, and then, with every mass set to 25 u, melted the middle of the stack at 5000 K, held it at 3200 K for 4.5 ps, cooled it to 1400 K in 9 ps and then to 100 K, and relaxed it. r²SCAN at 500 eV (PAW, Γ point, dipole correction) then relaxed it for up to 12 steps, towards 0.12 eV/Å. Atoms tagged 0 stayed where the potentials put them, and those tagged 2 moved as one body. The undoped stacks' and crystalline oxides' values were calculated beforehand in the DFT code, with the same PAW files. A threshold shift is the vacuum step of a blank, which is the same stack with a layer of HfO₂, less this stack's. In trials with Tc alone, no chain of bonds joined the silica to the hafnia in 8 of 11 cells. The shift of such a cell is that of two separate faces with the oxide between them, and not of a bonded gate stack.", "check_against_measurements": "This method missed its check: for six elements, differences between mean shifts were 0.32 V off, where 0.25 was allowed and predicting no change gives 0.44. That supports a large change's direction, and not its size. The other quantities are unchecked. No measured shift was compared for Tc. Measured with Ti alone, in other stacks: about +0.25 V for 1 nm of its oxide (Maeng et al., Applied Physics Letters 96, 082905, 2010).", "limits": "There is no silicon channel, gate metal or fixed charge, and the layer was put at the interface by hand. The potentials have no explicit long-range electrostatics. PET-MAD's energies favour large dipoles more than r²SCAN's do, so it probably exaggerates differences between layers. The slab's free faces can set its gap. The melt's height is fixed by an assumed volume for each oxide, which the added thickness mostly repeats.", "note": "This is one small glass. Its step scatters from glass to glass by 0.6 to 1.2 V, depending on the layer, so only the mean of many is a prediction. A state's shares are as the DFT code divides it among the atoms, and another division would give other shares.", "zero_of_the_shifts": "The blank only adds HfO₂ to HfO₂, which should shift nothing, yet its vacuum step lies 0.26 ± 0.05 V from that of the stack with no layer, for an unknown cause. So the zero of these shifts is unsure by about that much, and those from the blank were mostly more negative than the measured ones.", "threshold_shift_of_all_cells_V": {"mean": -0.349, "standard_error": 0.079, "cells": 114, "mean_from_the_stack_with_no_layer": -0.101}, "r2SCAN": {"vacuum_step_hafnia_less_silica_eV": -1.258, "slab_gap_eV": 2.281, "highest_filled_state_shares": {"O": 0.95, "Si": 0.0, "Hf": 0.05, "Ti": 0.0, "Tc": 0.0}, "lowest_empty_state_shares": {"O": 0.49, "Si": 0.0, "Hf": 0.01, "Ti": 0.03, "Tc": 0.47}, "threshold_shift_V": 0.028, "largest_force_left_eV_per_angstrom": 0.071, "dopants": {"Tc": {"effective_coordination_number": 3.95, "oxygen_bond_angstrom": 1.718, "share_of_its_oxygens_on_Si": 0.0, "share_of_its_oxygens_on_Hf": 0.25}, "Ti": {"effective_coordination_number": 4.35, "oxygen_bond_angstrom": 1.878, "share_of_its_oxygens_on_Si": 0.1, "share_of_its_oxygens_on_Hf": 0.62}}, "Si_O_Si_bridges": 47, "oxygens_on_one_Si": 2, "O_O_bonds": 0}, "structure_from_the_learned_potentials": {"cell_angstrom": [10.5, 10.5, 30.0], "elements": "O Si O O Si Si O O O O O Si O Si O Si O O Si O O O O Si Si O Si O Si O Si O O O Si Si O O Si O O O Si O Si O Si Si Si O O O Si Si O O O Si O O O O O O O Si O O O O O O O O O Hf Hf O O O O O O O O Hf O O O O O O O Hf O O O O O O Hf Hf O O O O Hf O Hf Hf O O O Hf Hf O O O O Hf O O O Hf O Hf O O O Hf Hf Hf O Hf O Hf O Hf Hf Hf Hf O O Hf Ti O O Ti O O O O O Tc O Ti O Ti O O O O Ti O O O O O Ti Tc O", "tags": "100000110010011000101101101111001010101110010001001100001110001000001010212211122222122112221212211112211111122111121221112122222222221111221111111111111111111111111111111", "positions_angstrom": [[8.437, 9.383, 9.713], [5.124, 1.172, 6.307], [5.323, 3.706, 8.645], [8.865, 1.651, 6.01], [7.66, 2.62, 6.529], [10.136, 1.412, 6.98], [8.029, 1.141, 12.365], [3.904, 0.607, 10.392], [8.237, 4.099, 6.277], [4.528, 6.225, 8.651], [9.943, 7.935, 12.884], [8.641, 9.618, 8.137], [7.549, 8.554, 5.286], [3.885, 1.297, 11.883], [3.543, 2.87, 11.824], [0.167, 6.698, 8.671], [8.772, 8.165, 7.435], [3.753, 8.69, 9.112], [2.965, 10.059, 9.546], [9.89, 0.076, 7.859], [9.912, 4.046, 10.243], [1.365, 5.184, 17.346], [0.75, 8.021, 7.875], [9.484, 6.989, 11.668], [1.571, 10.075, 12.263], [2.434, 0.303, 8.171], [7.3, 8.621, 10.591], [7.961, 7.436, 11.428], [2.422, 3.633, 10.961], [3.255, 4.581, 10.011], [5.025, 7.752, 8.696], [9.002, 6.321, 5.467], [6.381, 1.756, 10.329], [10.246, 2.674, 8.009], [9.571, 1.386, 11.966], [6.013, 2.256, 8.842], [0.091, 0.241, 12.465], [3.163, 4.462, 7.248], [10.471, 2.672, 9.596], [1.414, 4.483, 11.898], [6.541, 9.75, 11.434], [3.552, 1.296, 5.927], [1.809, 5.321, 6.946], [2.704, 0.629, 12.725], [9.44, 5.14, 6.495], [1.423, 5.681, 8.499], [2.34, 0.419, 6.561], [10.309, 4.233, 11.82], [8.935, 7.883, 5.827], [7.305, 10.165, 7.413], [1.816, 9.681, 10.679], [9.974, 2.844, 12.576], [4.047, 4.688, 8.64], [1.264, 8.144, 6.326], [5.156, 1.198, 7.945], [0.493, 4.634, 6.225], [6.22, 7.867, 9.713], [6.61, 0.845, 11.663], [9.697, 1.459, 10.34], [9.471, 5.82, 7.973], [0.996, 1.225, 6.156], [10.416, 8.448, 5.422], [9.492, 5.501, 12.328], [2.024, 6.709, 6.079], [6.22, 2.295, 5.817], [6.49, 9.203, 6.364], [7.465, 2.416, 8.133], [5.609, 8.139, 7.22], [10.305, 7.028, 10.237], [2.268, 9.375, 6.039], [1.545, 2.583, 10.053], [5.518, 10.246, 5.63], [4.352, 5.03, 24.664], [2.324, 6.848, 19.291], [6.836, 10.279, 22.897], [8.311, 3.28, 24.284], [9.147, 6.713, 20.632], [5.449, 8.477, 21.011], [8.864, 7.635, 16.903], [1.586, 3.276, 22.898], [4.354, 8.528, 24.661], [6.833, 3.28, 22.901], [9.558, 3.288, 22.696], [4.354, 1.529, 24.661], [0.677, 2.162, 17.109], [5.721, 5.03, 23.191], [4.311, 10.281, 22.704], [5.753, 5.436, 12.361], [8.152, 1.391, 20.48], [1.586, 6.776, 22.9], [1.912, 1.524, 24.711], [9.606, 1.531, 24.65], [5.53, 10.324, 19.182], [0.473, 5.027, 23.183], [6.118, 8.316, 17.24], [7.166, 8.53, 24.712], [1.911, 5.024, 24.713], [0.174, 1.433, 21.024], [0.092, 10.36, 18.886], [5.43, 1.64, 20.999], [1.388, 1.617, 19.367], [0.476, 8.525, 23.181], [4.308, 6.782, 22.706], [5.464, 5.008, 20.956], [3.567, 3.87, 16.354], [5.185, 3.24, 18.919], [6.568, 1.603, 19.156], [2.915, 5.021, 20.896], [6.623, 8.53, 19.261], [0.476, 1.526, 23.18], [7.167, 1.528, 24.711], [2.87, 1.556, 20.863], [5.806, 3.802, 14.706], [9.286, 10.217, 20.484], [3.98, 3.28, 20.594], [1.912, 8.527, 24.712], [5.077, 6.805, 18.987], [6.835, 6.779, 22.902], [1.589, 10.277, 22.895], [1.386, 4.976, 19.46], [2.958, 8.652, 20.892], [0.702, 6.786, 15.346], [9.605, 5.032, 24.657], [9.161, 3.257, 20.621], [9.606, 8.528, 24.652], [8.312, 6.778, 24.285], [4.306, 3.285, 22.706], [9.559, 6.78, 22.696], [7.164, 5.029, 24.714], [3.057, 3.275, 24.29], [8.312, 10.278, 24.282], [5.723, 1.529, 23.19], [9.562, 10.28, 22.696], [3.058, 10.275, 24.287], [0.189, 8.512, 20.901], [5.458, 3.428, 16.829], [7.573, 6.65, 19.253], [3.914, 6.834, 20.636], [3.058, 6.775, 24.29], [5.724, 8.53, 23.189], [4.075, 10.363, 20.597], [8.141, 8.561, 20.77], [0.148, 5.077, 21.116], [1.539, 8.718, 19.383], [2.525, 5.271, 15.952], [5.33, 1.172, 12.598], [6.444, 1.799, 17.169], [6.709, 5.029, 19.518], [9.276, 2.357, 15.192], [10.047, 9.597, 15.526], [2.639, 10.394, 19.028], [6.284, 5.147, 17.379], [5.829, 6.549, 14.93], [5.23, 5.275, 13.939], [3.585, 6.643, 16.459], [10.271, 6.513, 17.085], [0.045, 3.297, 19.251], [0.344, 8.317, 14.398], [8.173, 9.849, 18.563], [2.54, 3.284, 19.089], [3.503, 5.342, 13.999], [7.671, 3.46, 19.165], [5.322, 6.796, 17.088], [1.738, 8.929, 13.405], [9.447, 4.651, 16.656], [8.082, 5.006, 20.969], [1.044, 3.92, 14.941], [0.645, 8.237, 17.585], [9.604, 9.288, 17.266], [10.379, 3.276, 16.043], [10.202, 6.268, 18.958]]}, "structure_after_r2SCAN": {"cell_angstrom": [10.5, 10.5, 30.0], "elements": "O Si O O Si Si O O O O O Si O Si O Si O O Si O O O O Si Si O Si O Si O Si O O O Si Si O O Si O O O Si O Si O Si Si Si O O O Si Si O O O Si O O O O O O O Si O O O O O O O O O Hf Hf O O O O O O O O Hf O O O O O O O Hf O O O O O O Hf Hf O O O O Hf O Hf Hf O O O Hf Hf O O O O Hf O O O Hf O Hf O O O Hf Hf Hf O Hf O Hf O Hf Hf Hf Hf O O Hf Ti O O Ti O O O O O Tc O Ti O Ti O O O O Ti O O O O O Ti Tc O", "tags": "100000110010011000101101101111001010101110010001001100001110001000001010212211122222122112221212211112211111122111121221112122222222221111221111111111111111111111111111111", "positions_angstrom": [[8.426, 9.388, 9.711], [5.124, 1.172, 6.307], [5.323, 3.706, 8.645], [8.865, 1.651, 6.01], [7.66, 2.62, 6.529], [10.136, 1.412, 6.98], [8.01, 1.116, 12.353], [3.894, 0.595, 10.393], [8.237, 4.099, 6.277], [4.528, 6.225, 8.651], [10.053, 7.795, 12.878], [8.641, 9.618, 8.137], [7.549, 8.554, 5.286], [3.845, 1.287, 11.878], [3.504, 2.857, 11.818], [0.167, 6.698, 8.671], [8.772, 8.165, 7.435], [3.753, 8.69, 9.112], [2.963, 10.057, 9.531], [9.89, 0.076, 7.859], [9.874, 4.015, 10.212], [1.798, 4.838, 17.016], [0.75, 8.021, 7.875], [9.462, 6.944, 11.657], [1.554, 10.04, 12.201], [2.434, 0.303, 8.171], [7.288, 8.634, 10.59], [7.971, 7.506, 11.487], [2.394, 3.633, 10.953], [3.246, 4.567, 10.004], [5.025, 7.752, 8.696], [9.002, 6.321, 5.467], [6.368, 1.764, 10.332], [10.246, 2.674, 8.009], [9.558, 1.339, 11.951], [6.013, 2.256, 8.842], [0.064, 0.167, 12.432], [3.163, 4.462, 7.248], [10.454, 2.641, 9.595], [1.365, 4.502, 11.855], [6.494, 9.756, 11.407], [3.552, 1.296, 5.927], [1.809, 5.321, 6.946], [2.647, 0.624, 12.701], [9.44, 5.14, 6.495], [1.423, 5.681, 8.499], [2.34, 0.419, 6.561], [10.265, 4.205, 11.782], [8.935, 7.883, 5.827], [7.305, 10.165, 7.413], [1.78, 9.691, 10.612], [9.97, 2.806, 12.537], [4.047, 4.688, 8.64], [1.264, 8.144, 6.326], [5.156, 1.198, 7.945], [0.493, 4.634, 6.225], [6.228, 7.844, 9.715], [6.58, 0.844, 11.661], [9.679, 1.424, 10.325], [9.471, 5.82, 7.973], [0.996, 1.225, 6.156], [10.416, 8.448, 5.422], [9.392, 5.442, 12.278], [2.024, 6.709, 6.079], [6.22, 2.295, 5.817], [6.49, 9.203, 6.364], [7.465, 2.416, 8.133], [5.609, 8.139, 7.22], [10.276, 7.008, 10.228], [2.268, 9.375, 6.039], [1.525, 2.569, 10.057], [5.518, 10.246, 5.63], [4.686, 4.678, 24.328], [2.676, 6.498, 18.974], [7.17, 9.926, 22.561], [8.645, 2.927, 23.947], [9.501, 6.351, 20.293], [5.789, 8.119, 20.686], [9.31, 7.247, 16.4], [1.92, 2.924, 22.562], [4.688, 8.176, 24.325], [7.167, 2.928, 22.565], [9.892, 2.935, 22.36], [4.688, 1.177, 24.325], [1.3, 1.784, 16.842], [6.055, 4.678, 22.855], [4.645, 9.929, 22.368], [6.219, 5.073, 12.034], [8.507, 1.018, 20.106], [1.92, 6.424, 22.564], [2.246, 1.172, 24.375], [9.94, 1.179, 24.314], [5.913, 9.968, 18.859], [0.807, 4.674, 22.847], [6.574, 7.959, 16.896], [7.5, 8.178, 24.376], [2.245, 4.671, 24.377], [0.516, 1.091, 20.685], [0.471, 9.994, 18.575], [5.778, 1.299, 20.658], [1.77, 1.26, 19.03], [0.81, 8.173, 22.844], [4.642, 6.429, 22.369], [5.816, 4.679, 20.61], [3.977, 3.616, 15.996], [5.565, 2.932, 18.594], [6.91, 1.269, 18.818], [3.269, 4.676, 20.576], [6.973, 8.164, 18.944], [0.81, 1.173, 22.844], [7.501, 1.176, 24.375], [3.228, 1.201, 20.534], [6.228, 3.514, 14.398], [9.645, 9.849, 20.165], [4.337, 2.94, 20.267], [2.246, 8.175, 24.375], [5.41, 6.528, 18.629], [7.169, 6.426, 22.565], [1.923, 9.924, 22.559], [1.757, 4.623, 19.13], [3.306, 8.31, 20.572], [1.175, 6.424, 15.033], [9.939, 4.679, 24.321], [9.536, 2.884, 20.272], [9.94, 8.175, 24.316], [8.646, 6.425, 23.948], [4.64, 2.932, 22.37], [9.893, 6.428, 22.36], [7.498, 4.676, 24.378], [3.391, 2.923, 23.954], [8.646, 9.925, 23.945], [6.057, 1.176, 22.854], [9.896, 9.927, 22.36], [3.392, 9.923, 23.951], [0.536, 8.142, 20.563], [5.826, 3.105, 16.507], [7.933, 6.293, 18.918], [4.267, 6.489, 20.299], [3.392, 6.423, 23.954], [6.058, 8.177, 22.853], [4.436, 10.011, 20.261], [8.483, 8.201, 20.457], [0.493, 4.722, 20.77], [1.91, 8.375, 19.064], [2.926, 5.026, 15.595], [5.295, 1.168, 12.592], [6.768, 1.448, 16.839], [7.09, 4.656, 19.193], [9.864, 1.83, 14.997], [10.454, 9.418, 15.339], [3.028, 10.037, 18.688], [6.659, 4.82, 17.052], [6.271, 6.262, 14.582], [5.67, 4.977, 13.609], [3.977, 6.402, 16.091], [10.677, 6.117, 16.735], [0.41, 2.937, 18.898], [0.639, 8.04, 14.278], [8.568, 9.422, 18.236], [2.918, 2.94, 18.776], [3.944, 5.079, 13.665], [8.058, 3.101, 18.811], [5.718, 6.476, 16.743], [1.873, 8.8, 13.205], [9.922, 4.21, 16.315], [8.438, 4.638, 20.631], [1.529, 3.51, 14.628], [1.011, 7.85, 17.283], [9.965, 8.902, 16.989], [10.925, 2.853, 15.776], [10.541, 5.877, 18.597]]}, "run_times": ["melt and quench of 2 cells with the learned potential PET-MAD, 64 runs (171 atoms): 2,274 to 5,690 s each on 4 vCPUs (AMD EPYC, Intel Xeon).", "r²SCAN relaxation, 128 runs (171 atoms): 137 to 883 s each on 16 vCPUs (AMD EPYC, Intel Xeon).", "HSE06 single point, 3 runs (171 atoms): 1,009 to 1,162 s each on 16 vCPUs (AMD EPYC)."]}